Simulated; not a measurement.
{"formula": "Cs2Al2O(AsO4)2", "space_group": "P-1", "property": "orbital make-up of the electronic states", "method": {"name": "r²SCAN, with Löwdin's projections of the states", "program": "our DFT code", "known_error": "In our tests on 61 crystals, our DFT code and VASP agreed within 0.05 eV on a centre and 1 point on a share nine times in ten, but another choice of orbitals often changes a share by 10 to 60% of itself, and typically moves a centre by 0.1 eV, or by 0.3 for an early metal's d and 0.7 for a metal's p."}, "notes": ["Our DFT code projects the states on free atoms' orbitals, made orthogonal by Löwdin's method, and our own script averages over energy, so counts and shares are approximate.", "A shell's centre is the mean energy of the middle 80% of its filled states, over all its element's atoms, and its marks are the means around their 10% and 90% points. Its count includes its share of the bonds, so a formally empty shell has one too.", "What a shell has below the lowest energy that is counted, as in the 2s bands of N, O and F, is left out, so its count can be short.", "Energies are from the valence-band top, and states are counted down to −12 eV, or −17 for Cs 5p and As 4s. A shell may have gaps between its marks, so its centre is a mean and needn't be a level. Weight in a distant band can pull a mark far out, and the centre too.", "The shares of the highest filled and the lowest empty state are means over any states that are degenerate with them. Those within 0.3 eV can differ, since a flatter band nearby can outweigh that state.", "The empty d shell of Cs isn't projected on, so the other atoms' shares take in part of that weight.", "These states are calculated without spin–orbit coupling, which would split Cs 5p.", "The remaining notes are on the crystal's structure and ground state.", "The gap in r²SCAN is typically 20 to 30% too narrow, by our tests."], "caution": "Some of these results are doubtful; see the notes after them.", "structure": {"cell": {"a": 5.028, "b": 7.25, "c": 8.212, "alpha": 95.26, "beta": 107.07, "gamma": 108.25}, "sites": [["Cs", "2i", 0.2141, 0.801, 0.6538], ["Al", "2i", 0.1659, 0.2329, 0.9751], ["As", "2i", 0.375, 0.6481, 0.2253], ["O", "1a", 0, 0, 0], ["O", "2i", 0.0431, 0.6805, 0.1926], ["O", "2i", 0.2887, 0.3984, 0.1777], ["O", "2i", 0.4017, 0.2492, 0.5745], ["O", "2i", 0.5075, 0.7516, 0.0736]], "relaxed_in": "r²SCAN", "starting_structure": "a calculated one from the Materials Cloud three-dimensional crystals database, as copied in the data set Massive Atomic Diversity"}, "values": {"filled_shells": {"Cs 5p": {"electrons_per_atom": 5.9, "centre_eV": -5.7, "lower_mark_eV": -6.0, "upper_mark_eV": -4.9}, "Al 3p": {"electrons_per_atom": 0.7, "centre_eV": -3.4, "lower_mark_eV": -6.6, "upper_mark_eV": -0.9}, "As 4s": {"electrons_per_atom": 0.5, "centre_eV": -8.36, "lower_mark_eV": -8.7, "upper_mark_eV": -6.5}, "As 4p": {"electrons_per_atom": 1.2, "centre_eV": -4.51, "lower_mark_eV": -6.0, "upper_mark_eV": -2.0}, "O 2p": {"electrons_per_atom": 5.1, "centre_eV": -2.01, "lower_mark_eV": -5.7, "upper_mark_eV": -0.2}}, "shares_within_0.3_eV_of_the_valence_band_top_percent": {"O 2p": 96, "As 4p": 1, "Al 3p": 1, "the rest": 3}, "shares_within_0.3_eV_of_the_conduction_band_bottom_percent": {"O 2p": 15, "As 4s": 13, "Al 3p": 1, "the rest": 71}, "shares_of_the_highest_filled_state_percent": {"O 2p": 97, "Al 3p": 1, "the rest": 2}, "shares_of_the_lowest_empty_state_percent": {"O 2p": 12, "As 4s": 12, "the rest": 76}}, "ground_state": {"method": "r²SCAN", "program": "our DFT code", "energy_above_hull_meV_per_atom": 0, "magnetic_order": "none"}, "notes_on_the_results": {"notes": ["The highest energy at which Cs 5p holds most of the states is −5.48 eV, with no empty range between that and the next filled states.", "The rest of the states lies in shells that aren't named, such as most elements' outer s, or in no orbital, as between the atoms. At the conduction-band bottom it is so large that the named shells are a poor description. Most metals' empty p shells aren't projected on, so their neighbours' counts and shares take in part of that weight."]}, "run_times": {"this_property": ["Our DFT code, r²SCAN single point with density of states (15 atoms, 96 k-points, 936-point k-mesh for the density of states): 58 s on 16 vCPUs (AMD EPYC)."]}}